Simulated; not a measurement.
{"formula": "Sc2GaAs", "space_group": "Cmcm", "property": "relaxed structure and formation energy", "method": {"name": "r²SCAN", "program": "dft", "known_error": "On compounds other than oxides and halides in our tests, it missed measured formation enthalpies by 0.06 eV per atom and volumes by 1.6% on average. Its competing phases and elements may have used one too. Put on one zero, their energies agreed within 0.13 meV per atom in nine of ten, but about one magnetic run in fifty ended in another state."}, "notes": ["A learned potential took the relaxation's first steps, and DFT finished it. No distortion of lower symmetry was looked for, except any that an order of spins or orbitals brings, so the crystal may be unstable against one.", "The hull is built from a list of measured and predicted phases of these elements, in the same method. Most of those were relaxed by a learned potential and then loosely by DFT, which in a few left the potential's cell as it was.", "In our tests the cohesive energies of 22 transition metals missed by 0.4 eV per atom on average, and a compound carries its elements' errors in proportion.", "The states at the Fermi level are averaged over about 0.1 eV.", "A label such as Sc1 counts that element's sites, in the structure's order.", "Our list of phases has no other structure of this formula, so none was compared."], "structure": {"cell": {"a": 3.957, "b": 21.218, "c": 3.883}, "sites": [["Sc", "4c", 0, 0.0641, 0.25], ["Sc", "4c", 0, 0.3153, 0.25], ["Ga", "4c", 0, 0.4612, 0.25], ["As", "4c", 0, 0.1879, 0.25]], "relaxed_in": "r²SCAN", "before_relaxation": {"source": "a calculated one from the Alexandria database", "space_group": "Cmcm", "cell": {"a": 3.948, "b": 21.335, "c": 3.903}, "sites": [["Sc", "4c", 0, 0.0652, 0.25], ["Sc", "4c", 0, 0.3153, 0.25], ["Ga", "4c", 0, 0.4603, 0.25], ["As", "4c", 0, 0.1883, 0.25]]}}, "values": {"formation_energy_eV_per_atom": -1.131, "energy_above_hull_meV_per_atom": 8, "cohesive_energy_eV_per_atom": 4.57, "band_gap_eV": 0.0, "states_at_fermi_level_per_eV_per_atom": 0.43, "unenhanced_sommerfeld_coefficient_mJ_per_K2_per_mol_of_atoms": 1.02, "density_g_per_cm3": 4.78, "volume_Å3_per_atom": 20.38, "magnetic_order": "none", "dimensions_of_bonding": 3, "is_polar": false, "nearest_neighbours_Å": {"Ga–Ga": 2.55, "Sc–As": 2.63}, "neighbours": {"Sc1": "1 As at 2.63 Å, 6 Ga (4 at 2.82 and 2 at 2.95 Å) and 2 Sc at 3.34 Å", "Sc2": "5 As (1 at 2.70 and 4 at 2.77 Å) and 1 Ga at 3.10 Å", "Ga": "2 Ga at 2.55 Å (99° apart) and 7 Sc (4 at 2.82, 2 at 2.95 and 1 at 3.10 Å)", "As": "6 Sc (1 at 2.63, 1 at 2.70 and 4 at 2.77 Å) [AsSc₆ octahedron]"}, "lowest_mixture_of_other_formulas": [{"formula": "ScAs", "space_group": "Fm-3m", "share_of_atoms": 0.5, "formation_energy_eV_per_atom": -1.593, "structure_is_from": "the Materials Project"}, {"formula": "ScGa", "space_group": "Cmcm", "share_of_atoms": 0.5, "formation_energy_eV_per_atom": -0.683, "structure_is_from": "the Materials Project"}], "energy_above_that_mixture_meV_per_atom": 8}, "notes_on_the_results": {"notes": ["Through its 1 As, Sc1 shares corners with 5 Sc (Sc–As–Sc 89 to 180°). Through its 5 As, Sc2 shares edges with 8 Sc, and corners with 9 Sc (Sc–As–Sc 89 to 180°). That count leaves out Ga.", "The formation energy is relative to hcp Sc (ferromagnetic in r²SCAN, unlike the real metal; the moments lower that metal by about 40 meV per Sc atom), α-Ga and black As (not its usual form).", "The relaxed crystal is itself among the listed phases, one from Alexandria.", "No lower state came from starting with parallel or opposed spins."]}, "run_times": {"relaxation_and_ground_state": ["The learned potential PET-MAD, first guess at the structure, which DFT may not use (8 atoms): 13 s on 4 vCPUs (AMD EPYC).", "r²SCAN single point, 14 runs: from 5 s (8 atoms, 196 k-points, light settings) to 2.9 min (16 atoms, 98 k-points, spin-polarised, light settings) on 4 vCPUs, summing to 8.4 min.", "r²SCAN relaxation (8 atoms, 240 k-points, 5 steps): 7 s on 16 vCPUs (AMD EPYC).", "r²SCAN single point with band energies (8 atoms, 288 k-points, bands at 270 k-points): 18 s on 4 vCPUs (AMD EPYC 9R45).", "Together these used 38 vCPU-minutes."]}}